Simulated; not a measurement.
{"formula": "C10H8Cl4N2Zn", "space_group": "P-1", "property": "electric field gradients and quadrupole couplings", "method": {"name": "r²SCAN+rVV10", "program": "dft", "known_error": "In our tests on 74 crystals, 83 quadrupole couplings of various elements lay typically 10% from the measured ones, and within 25% four times in five, though small ones can be far off."}, "notes": ["The gradients are for atoms at rest. Vzz is the tensor's principal value of largest size. A coupling is the size of eQVzz/h, for the isotope's tabulated quadrupole moment Q (Stone, IAEA, INDC(NDS)-0833, 2021). A site's number counts its element's sites in the structure's order.", "Our tests had no ²H, and no ¹⁴N in a molecule. Where water or a CH₃, NH₃ or NH₄ group turns, a measured coupling is an average, and can be far smaller.", "The remaining notes are on the crystal's structure and ground state.", "In a crystal of molecules, the gap in r²SCAN+rVV10 was typically 35 to 45% narrower than by G₀W₀ in our tests."], "caution": "Some of these results are doubtful; see the notes after them.", "structure": {"cell": {"a": 7.224, "b": 7.682, "c": 12.985, "alpha": 84.97, "beta": 89.82, "gamma": 62.26}, "sites": [["N", "2i", 0.0651, 0.2217, 0.0893], ["N", "2i", 0.1431, 0.9869, 0.3192], ["H", "2i", 0.0693, 0.735, 0.2018], ["H", "2i", 0.157, 0.5257, 0.4702], ["H", "2i", 0.1727, 0.8636, 0.6512], ["H", "2i", 0.2407, 0.722, 0.8839], ["H", "2i", 0.2907, 0.1815, 0.8598], ["H", "2i", 0.3631, 0.1647, 0.051], ["H", "2i", 0.4596, 0.8195, 0.299], ["H", "2i", 0.4802, 0.513, 0.3905], ["Zn", "2i", 0.1335, 0.233, 0.2418], ["C", "2i", 0.029, 0.7525, 0.12], ["C", "2i", 0.0292, 0.1675, 0.5844], ["C", "2i", 0.0313, 0.0039, 0.6398], ["C", "2i", 0.1266, 0.7425, 0.9424], ["C", "2i", 0.1545, 0.6545, 0.4277], ["C", "2i", 0.1705, 0.204, 0.9147], ["C", "2i", 0.1771, 0.7293, 0.0468], ["C", "2i", 0.2117, 0.1931, 0.0197], ["C", "2i", 0.3227, 0.8174, 0.3318], ["C", "2i", 0.3333, 0.6481, 0.3846], ["Cl", "2i", 0.1477, 0.5179, 0.7031], ["Cl", "2i", 0.256, 0.1444, 0.5297], ["Cl", "2i", 0.4251, 0.6822, 0.0857], ["Cl", "2i", 0.4477, 0.2164, 0.2417]], "relaxed_in": "r²SCAN+rVV10", "starting_structure": "a measured one from the Crystallography Open Database"}, "values": {"sites": {"N1": {"Vzz_1e21_V_per_m2": -6.44, "asymmetry": 0.13, "isotope": "14N", "quadrupole_coupling_size_MHz": 3.19, "highest_NQR_line_MHz": 2.5}, "N2": {"Vzz_1e21_V_per_m2": -6.09, "asymmetry": 0.08, "isotope": "14N", "quadrupole_coupling_size_MHz": 3.01, "highest_NQR_line_MHz": 2.32}, "H1": {"Vzz_1e21_V_per_m2": 2.86, "asymmetry": 0.04, "isotope": "2H", "quadrupole_coupling_size_MHz": 0.197, "highest_NQR_line_MHz": 0.15}, "H2": {"Vzz_1e21_V_per_m2": 2.81, "asymmetry": 0.06, "isotope": "2H", "quadrupole_coupling_size_MHz": 0.194, "highest_NQR_line_MHz": 0.149}, "H3": {"Vzz_1e21_V_per_m2": 2.73, "asymmetry": 0.09, "isotope": "2H", "quadrupole_coupling_size_MHz": 0.188, "highest_NQR_line_MHz": 0.145}, "H4": {"Vzz_1e21_V_per_m2": 2.7, "asymmetry": 0.09, "isotope": "2H", "quadrupole_coupling_size_MHz": 0.186, "highest_NQR_line_MHz": 0.144}, "H5": {"Vzz_1e21_V_per_m2": 2.86, "asymmetry": 0.06, "isotope": "2H", "quadrupole_coupling_size_MHz": 0.198, "highest_NQR_line_MHz": 0.151}, "H6": {"Vzz_1e21_V_per_m2": 2.74, "asymmetry": 0.07, "isotope": "2H", "quadrupole_coupling_size_MHz": 0.189, "highest_NQR_line_MHz": 0.145}, "H7": {"Vzz_1e21_V_per_m2": 2.78, "asymmetry": 0.07, "isotope": "2H", "quadrupole_coupling_size_MHz": 0.192, "highest_NQR_line_MHz": 0.148}, "H8": {"Vzz_1e21_V_per_m2": 2.85, "asymmetry": 0.05, "isotope": "2H", "quadrupole_coupling_size_MHz": 0.197, "highest_NQR_line_MHz": 0.15}, "Zn": {"Vzz_1e21_V_per_m2": -2.17, "asymmetry": 0.73, "isotope": "67Zn", "quadrupole_coupling_size_MHz": 6.39, "highest_NQR_line_MHz": 1.77}, "C1": {"Vzz_1e21_V_per_m2": 3.66, "asymmetry": 0.19}, "C2": {"Vzz_1e21_V_per_m2": -3.36, "asymmetry": 0.52}, "C3": {"Vzz_1e21_V_per_m2": 2.65, "asymmetry": 0.98}, "C4": {"Vzz_1e21_V_per_m2": 2.63, "asymmetry": 0.92}, "C5": {"Vzz_1e21_V_per_m2": 3.81, "asymmetry": 0.23}, "C6": {"Vzz_1e21_V_per_m2": 3.26, "asymmetry": 0.11}, "C7": {"Vzz_1e21_V_per_m2": -3.35, "asymmetry": 0.54}, "C8": {"Vzz_1e21_V_per_m2": 3.02, "asymmetry": 0.97}, "C9": {"Vzz_1e21_V_per_m2": 3.01, "asymmetry": 0.96}, "C10": {"Vzz_1e21_V_per_m2": 3.22, "asymmetry": 0.12}, "Cl1": {"Vzz_1e21_V_per_m2": 11.1, "asymmetry": 0.02, "Vzz_axis": "towards a neighbouring Zn", "isotope": "35Cl", "quadrupole_coupling_size_MHz": 21.9, "highest_NQR_line_MHz": 11.0}, "Cl2": {"Vzz_1e21_V_per_m2": 36.3, "asymmetry": 0.11, "Vzz_axis": "towards a neighbouring C", "isotope": "35Cl", "quadrupole_coupling_size_MHz": 71.7, "highest_NQR_line_MHz": 35.9}, "Cl3": {"Vzz_1e21_V_per_m2": 36.1, "asymmetry": 0.14, "Vzz_axis": "towards a neighbouring C", "isotope": "35Cl", "quadrupole_coupling_size_MHz": 71.4, "highest_NQR_line_MHz": 35.8}, "Cl4": {"Vzz_1e21_V_per_m2": 11.7, "asymmetry": 0.07, "Vzz_axis": "along a (towards a neighbouring Zn)", "isotope": "35Cl", "quadrupole_coupling_size_MHz": 23.1, "highest_NQR_line_MHz": 11.6}}}, "ground_state": {"method": "r²SCAN+rVV10", "program": "dft", "energy_above_hull_meV_per_atom": 294, "magnetic_order": "none"}, "notes_on_the_results": {"notes": ["By Löwdin's projections, Cl2's p orbital along the axis of Vzz holds 1.25 electrons, and the two across it 1.93 each on average; Cl3's p orbital along the axis of Vzz holds 1.25 electrons, and the two across it 1.93 each on average; Cl4's p orbital along the axis of Vzz holds 1.80 electrons, and the two across it 1.96 each on average. These counts move charge from anions to cations, so they compare only between sites with like neighbours, and to about 0.03 electron. In our tests such counts followed large changes of a gradient, but not always those of about 10%.", "Where the asymmetry is near 1, Vzz's sign and axis say little."]}, "run_times": {"this_property": ["r²SCAN+rVV10 single point with electric field gradients (50 atoms, 75 k-points): 24 s on 16 vCPUs (AMD EPYC).", "r²SCAN+rVV10 single point (50 atoms, 75 k-points): 46 s on 16 vCPUs (AMD EPYC).", "Together these used 19 vCPU-minutes."]}}